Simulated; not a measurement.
{"formula": "C16H19NO3S", "space_group": "P2_1", "property": "electric field gradients and quadrupole couplings", "method": {"name": "r²SCAN+rVV10", "program": "dft", "known_error": "In our tests on 74 crystals, 83 quadrupole couplings of various elements lay typically 10% from the measured ones, and within 25% four times in five, though small ones can be far off."}, "notes": ["The gradients are for atoms at rest. Vzz is the tensor's principal value of largest size. A coupling is the size of eQVzz/h, for the isotope's tabulated quadrupole moment Q (Stone, IAEA, INDC(NDS)-0833, 2021). A site's number counts its element's sites in the structure's order.", "Our tests had no ²H, and no ¹⁴N in a molecule. Where water or a CH₃, NH₃ or NH₄ group turns, a measured coupling is an average, and can be far smaller.", "The remaining notes are on the crystal's structure and ground state.", "In a crystal of molecules, the gap in r²SCAN+rVV10 was typically 35 to 45% narrower than by G₀W₀ in our tests."], "caution": "Some of these results are doubtful; see the notes after them.", "structure": {"cell": {"a": 10.991, "b": 5.981, "c": 11.206, "beta": 107.25}, "sites": [["C", "2a", 0.0121, 0, 0.3101], ["C", "2a", 0.0091, 0.0586, 0.8441], ["C", "2a", 0.0522, 0.6178, 0.3899], ["C", "2a", 0.0561, 0.1185, 0.7329], ["C", "2a", 0.1036, 0.1123, 0.9685], ["C", "2a", 0.1085, 0.3581, 0.7435], ["C", "2a", 0.185, 0.3063, 0.9742], ["C", "2a", 0.1867, 0.4248, 0.8725], ["C", "2a", 0.2683, 0.6265, 0.8827], ["C", "2a", 0.3278, 0.8388, 0.4], ["C", "2a", 0.3437, 0.9835, 0.3085], ["C", "2a", 0.3808, 0.6246, 0.4138], ["C", "2a", 0.4148, 0.9142, 0.2315], ["C", "2a", 0.4509, 0.5584, 0.3355], ["C", "2a", 0.45, 0.1272, 0.8357], ["C", "2a", 0.4697, 0.7019, 0.244], ["H", "2a", 0.008, 0.6603, 0.6534], ["H", "2a", 0.0177, 0.3825, 0.1567], ["H", "2a", 0.0226, 0.5495, 0.4669], ["H", "2a", 0.062, 0.0266, 0.24], ["H", "2a", 0.0759, 0.6574, 0.1588], ["H", "2a", 0.1338, 0.5202, 0.3822], ["H", "2a", 0.1303, 0.0021, 0.726], ["H", "2a", 0.1672, 0.3769, 0.6802], ["H", "2a", 0.2106, 0.7707, 0.8405], ["H", "2a", 0.2441, 0.3558, 0.0665], ["H", "2a", 0.301, 0.1483, 0.2981], ["H", "2a", 0.3188, 0.6664, 0.9796], ["H", "2a", 0.3357, 0.6043, 0.8287], ["H", "2a", 0.3682, 0.513, 0.4855], ["H", "2a", 0.3509, 0.1075, 0.7787], ["H", "2a", 0.427, 1.0268, 0.1598], ["H", "2a", 0.4529, 0.2462, 0.9103], ["H", "2a", 0.4807, 0.9639, 0.8778], ["H", "2a", 0.4939, 0.3935, 0.3465], ["O", "2a", 0.1085, 0.0016, 0.062], ["O", "2a", 0.2346, 0.161, 0.5043], ["O", "2a", 0.2629, 0.7817, 0.6023], ["N", "2a", 0.0852, 0.857, 0.4136], ["S", "2a", 0.2308, 0.921, 0.4923]], "relaxed_in": "r²SCAN+rVV10", "starting_structure": "a measured one from the Crystallography Open Database"}, "values": {"sites": {"C1": {"Vzz_1e21_V_per_m2": 3.32, "asymmetry": 0.36}, "C2": {"Vzz_1e21_V_per_m2": -0.58, "asymmetry": 0.28}, "C3": {"Vzz_1e21_V_per_m2": 3.5, "asymmetry": 0.28}, "C4": {"Vzz_1e21_V_per_m2": -0.74, "asymmetry": 0.42}, "C5": {"Vzz_1e21_V_per_m2": 5.02, "asymmetry": 0.19}, "C6": {"Vzz_1e21_V_per_m2": -0.9, "asymmetry": 0.57}, "C7": {"Vzz_1e21_V_per_m2": 1.9, "asymmetry": 0.65}, "C8": {"Vzz_1e21_V_per_m2": 4.22, "asymmetry": 0.35}, "C9": {"Vzz_1e21_V_per_m2": 0.62, "asymmetry": 0.83}, "C10": {"Vzz_1e21_V_per_m2": -2.04, "asymmetry": 0.27}, "C11": {"Vzz_1e21_V_per_m2": 3.13, "asymmetry": 0.15}, "C12": {"Vzz_1e21_V_per_m2": 3.23, "asymmetry": 0.24}, "C13": {"Vzz_1e21_V_per_m2": 2.53, "asymmetry": 0.24}, "C14": {"Vzz_1e21_V_per_m2": 2.77, "asymmetry": 0.06}, "C15": {"Vzz_1e21_V_per_m2": 0.65, "asymmetry": 0.43}, "C16": {"Vzz_1e21_V_per_m2": 3.31, "asymmetry": 0.27}, "H1": {"Vzz_1e21_V_per_m2": 2.74, "asymmetry": 0.06, "isotope": "2H", "quadrupole_coupling_size_MHz": 0.19, "highest_NQR_line_MHz": 0.145}, "H2": {"Vzz_1e21_V_per_m2": 2.74, "asymmetry": 0.03, "isotope": "2H", "quadrupole_coupling_size_MHz": 0.189, "highest_NQR_line_MHz": 0.143}, "H3": {"Vzz_1e21_V_per_m2": 2.7, "asymmetry": 0.06, "isotope": "2H", "quadrupole_coupling_size_MHz": 0.187, "highest_NQR_line_MHz": 0.143}, "H4": {"Vzz_1e21_V_per_m2": 2.51, "asymmetry": 0.06, "isotope": "2H", "quadrupole_coupling_size_MHz": 0.174, "highest_NQR_line_MHz": 0.133}, "H5": {"Vzz_1e21_V_per_m2": 2.62, "asymmetry": 0.03, "isotope": "2H", "quadrupole_coupling_size_MHz": 0.181, "highest_NQR_line_MHz": 0.137}, "H6": {"Vzz_1e21_V_per_m2": 2.63, "asymmetry": 0.08, "isotope": "2H", "quadrupole_coupling_size_MHz": 0.182, "highest_NQR_line_MHz": 0.14}, "H7": {"Vzz_1e21_V_per_m2": 2.69, "asymmetry": 0.02, "isotope": "2H", "quadrupole_coupling_size_MHz": 0.186, "highest_NQR_line_MHz": 0.14}, "H8": {"Vzz_1e21_V_per_m2": 2.57, "asymmetry": 0.02, "isotope": "2H", "quadrupole_coupling_size_MHz": 0.178, "highest_NQR_line_MHz": 0.134}, "H9": {"Vzz_1e21_V_per_m2": 2.85, "asymmetry": 0.04, "isotope": "2H", "quadrupole_coupling_size_MHz": 0.197, "highest_NQR_line_MHz": 0.15}, "H10": {"Vzz_1e21_V_per_m2": 2.85, "asymmetry": 0.07, "isotope": "2H", "quadrupole_coupling_size_MHz": 0.197, "highest_NQR_line_MHz": 0.151}, "H11": {"Vzz_1e21_V_per_m2": 2.87, "asymmetry": 0.06, "isotope": "2H", "quadrupole_coupling_size_MHz": 0.199, "highest_NQR_line_MHz": 0.152}, "H12": {"Vzz_1e21_V_per_m2": 2.82, "asymmetry": 0.04, "isotope": "2H", "quadrupole_coupling_size_MHz": 0.195, "highest_NQR_line_MHz": 0.148}, "H13": {"Vzz_1e21_V_per_m2": 2.75, "asymmetry": 0.04, "isotope": "2H", "quadrupole_coupling_size_MHz": 0.19, "highest_NQR_line_MHz": 0.145}, "H14": {"Vzz_1e21_V_per_m2": 2.79, "asymmetry": 0.06, "isotope": "2H", "quadrupole_coupling_size_MHz": 0.193, "highest_NQR_line_MHz": 0.147}, "H15": {"Vzz_1e21_V_per_m2": 2.78, "asymmetry": 0.02, "isotope": "2H", "quadrupole_coupling_size_MHz": 0.192, "highest_NQR_line_MHz": 0.145}, "H16": {"Vzz_1e21_V_per_m2": 2.88, "asymmetry": 0.07, "isotope": "2H", "quadrupole_coupling_size_MHz": 0.199, "highest_NQR_line_MHz": 0.153}, "H17": {"Vzz_1e21_V_per_m2": 2.83, "asymmetry": 0.03, "isotope": "2H", "quadrupole_coupling_size_MHz": 0.196, "highest_NQR_line_MHz": 0.148}, "H18": {"Vzz_1e21_V_per_m2": 2.81, "asymmetry": 0.03, "isotope": "2H", "quadrupole_coupling_size_MHz": 0.194, "highest_NQR_line_MHz": 0.147}, "H19": {"Vzz_1e21_V_per_m2": 2.82, "asymmetry": 0.06, "isotope": "2H", "quadrupole_coupling_size_MHz": 0.195, "highest_NQR_line_MHz": 0.149}, "O1": {"Vzz_1e21_V_per_m2": -18.0, "asymmetry": 0.22, "isotope": "17O", "quadrupole_coupling_size_MHz": 11.1, "highest_NQR_line_MHz": 3.31}, "O2": {"Vzz_1e21_V_per_m2": 11.7, "asymmetry": 0.16, "isotope": "17O", "quadrupole_coupling_size_MHz": 7.25, "highest_NQR_line_MHz": 2.16}, "O3": {"Vzz_1e21_V_per_m2": 11.6, "asymmetry": 0.2, "isotope": "17O", "quadrupole_coupling_size_MHz": 7.16, "highest_NQR_line_MHz": 2.13}, "N": {"Vzz_1e21_V_per_m2": -11.4, "asymmetry": 0.08, "Vzz_axis": "at 78° to its shortest bond (to C)", "isotope": "14N", "quadrupole_coupling_size_MHz": 5.64, "highest_NQR_line_MHz": 4.34}, "S": {"Vzz_1e21_V_per_m2": 3.61, "asymmetry": 0.11, "isotope": "33S", "quadrupole_coupling_size_MHz": 6.06, "highest_NQR_line_MHz": 3.03}}}, "ground_state": {"method": "r²SCAN+rVV10", "program": "dft", "energy_above_hull_meV_per_atom": 184, "magnetic_order": "none"}, "notes_on_the_results": {"notes": ["Among the atoms of N, Vzz lies along 2 different directions.", "By Löwdin's projections, N's p orbital along the axis of Vzz holds 1.72 electrons, and the two across it 1.18 each on average. These counts move charge from anions to cations, so they compare only between sites with like neighbours, and to about 0.03 electron. In our tests such counts followed large changes of a gradient, but not always those of about 10%.", "Where the asymmetry is near 1, Vzz's sign and axis say little.", "The remaining notes are on the crystal's structure and ground state.", "Its volume ends 6% smaller than in the measured structure from which it began. The calculation leaves out thermal and zero-point expansion."]}, "run_times": {"this_property": ["r²SCAN+rVV10 single point with electric field gradients (80 atoms, 60 k-points): 60 s on 16 vCPUs (Intel Xeon).", "r²SCAN+rVV10 single point (80 atoms, 60 k-points): 83 s on 16 vCPUs (Intel Xeon).", "Together these used 38 vCPU-minutes."]}}